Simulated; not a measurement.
{"formula": "Li2MgZnF6", "space_group": "R3", "property": "refractive index and optical absorption", "method": {"name": "r²SCAN by independent particles, moved to HSE06's gap, without excitons, local fields, phonons or spin–orbit coupling", "program": "dft", "known_error": "In our tests on 54 crystals with direct gaps over 1.2 eV, it missed the refractive index measured below the gap by 3% on average, while Abbe numbers were about a quarter too high, and absorption near the edge was often only half the measured."}, "notes": ["The onsets rest on HSE06's gap, which is too narrow in such halides, and leave out excitons, which lower a real edge and so take back part of that error. In our tests on five, that gap lay from 1.5 eV under the measured edge of absorption to 0.3 above it.", "The remaining notes are on the crystal's structure and ground state.", "The gap of a halide in r²SCAN is typically 25 to 35% too narrow, by our tests."], "values": {"refractive_index_at_long_wavelengths": 1.41, "electronic_permittivity": 2.0, "refractive_index_at_589_nm": 1.42, "birefringence_at_long_wavelengths": 0.003, "birefringence_at_589_nm": 0.003, "abbe_number": 120, "onset_of_direct_absorption_at_1_per_μm_eV": 8.91, "onset_above_band_gap_eV": 0.54, "onset_of_direct_absorption_at_10_per_μm_eV": 9.55, "direct_absorption_at_589_nm_per_μm": 0, "efficiency_of_an_ideal_solar_cell_0.5_μm_thick_by_direct_absorption_percent": 0.0}, "structure": {"cell": {"a": 5.034, "c": 13.719}, "sites": [["Li", "3a", 0, 0, 0], ["Li", "3a", 0, 0, 0.4966], ["Mg", "3a", 0, 0, 0.7038], ["Zn", "3a", 0, 0, 0.2061], ["F", "9b", 0.0254, 0.6738, 0.7738], ["F", "9b", 0.0286, 0.3608, 0.2758]], "relaxed_in": "r²SCAN", "starting_structure": "a calculated one from the Alexandria database"}, "ground_state": {"method": "r²SCAN", "program": "dft", "energy_above_hull_meV_per_atom": 11, "magnetic_order": "none"}, "notes_on_the_results": {"notes": ["Every transition is moved up by 1.78 eV, which makes the least direct gap 8.43 eV, as in HSE06. The band gap in HSE06 is 8.37 eV, and without phonons nothing is absorbed between the two.", "The transition across r²SCAN's least direct gap, at Γ, is weak: its Kane energy 2|p|²/m is 0.12 eV, as a mean over polarisations (0.18 across c and 0.00 along c). That is summed over the 2 transitions within about 0.03 eV of the lowest. The first transition at that point whose mean Kane energy is 1 eV or more lies 0.80 eV higher.", "Direct absorption that is under 1 per μm, but can still matter in a thick piece, begins at the least direct gap of 8.43 eV.", "Some polarisation reaches 1 per μm at 8.84 eV, and at 9.07 eV all of them do, a spread of 0.23 eV. By axis, it is first reached at 8.84 eV across c and 9.07 eV along c.", "Up to 15 eV, the mean ε₂, smoothed by 0.1 eV, has peaks of 1.0 at 11.7 eV, 1.0 at 12.6 eV and 1.5 at 13.9 eV."]}, "run_times": {"this_property": ["HSE06 single point with band energies (10 atoms, 4×4×4 k-mesh, bands at 1 k-point): 32 s on 16 vCPUs (Intel Xeon).", "r²SCAN single point with independent-particle optics (10 atoms, 196 k-points, 63 bands, k·p interpolation between the k-points): 43 s on 4 vCPUs (Intel Xeon).", "r²SCAN single point with independent-particle optics (10 atoms, 196 k-points, 1 k-point for the optics, 20 empty bands): 19 s on 4 vCPUs (Intel Xeon).", "Together these used 13 vCPU-minutes."]}}